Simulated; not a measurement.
{"formula": "Y3RhPt2In2Ge", "space_group": "Amm2", "property": "Bader charges", "method": {"name": "r²SCAN, with Bader's analysis of the density", "program": "our DFT code", "known_error": "In our tests on over 100 crystals, our DFT code's and VASP's mean charges of an element differed by 0.01 e in the median, and by about 0.3 e at most, in perchlorates, where our DFT code's match a calculation with all the electrons."}, "notes": ["A Bader charge is not an oxidation state: in a salt it's usually smaller, and in an alloy it also counts how the atoms share the space.", "Our own script averages the atoms' charges, and gives any maximum of the density on a bond between two like atoms of a non-metal or metalloid to those atoms.", "Electrons between the atoms, as in an electride, count as an atom's unless the density has a maximum there.", "The values leave out spin–orbit coupling."], "structure": {"cell": {"a": 3.757, "b": 13.111, "c": 7.577}, "sites": [["Y", "2a", 0, 0, 0], ["Y", "4d", 0, 0.2003, 0.3685], ["Rh", "2a", 0, 0, 0.532], ["Pt", "4e", 0.5, 0.1673, 0.0758], ["In", "4e", 0.5, 0.1236, 0.7044], ["Ge", "2b", 0.5, 0, 0.314]], "relaxed_in": "r²SCAN", "starting_structure": "a calculated one from the Open Quantum Materials Database"}, "values": {"mean_charges_e": {"Y": 1.74, "Rh": -1.14, "Pt": -1.83, "In": -0.04, "Ge": -0.32}, "mean_basin_volumes_Å3": {"Y": 14.9, "Rh": 21.6, "Pt": 28.0, "In": 22.4, "Ge": 19.4}}, "ground_state": {"method": "r²SCAN", "program": "our DFT code", "energy_above_hull_meV_per_atom": 24, "magnetic_order": "none"}, "run_times": {"this_property": ["Our DFT code, r²SCAN single point with Bader charges (9 atoms, 480 k-points): 51 s on 4 vCPUs (AMD EPYC)."]}}